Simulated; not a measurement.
{"formula": "Pd4GaBi5", "space_group": "C2/m", "property": "relaxed structure and formation energy", "method": {"name": "r²SCAN", "program": "dft", "known_error": "On compounds other than oxides and halides in our tests, it missed measured formation enthalpies by 0.06 eV per atom and volumes by 1.6% on average. Its competing phases and elements may have used any of our builds. Put on one zero, their energies agreed within 0.13 meV per atom in nine of ten, but about one magnetic run in fifty ended in another state."}, "notes": ["A learned potential took the relaxation's first steps, and DFT finished it. No distortion of lower symmetry was looked for, except any that an order of spins or orbitals brings, so the crystal may be unstable against one.", "The values with spin–orbit coupling rest on a further run, with no atom moved. All the others leave it out. In our tests on four compounds of Pb, formation energies lay 0.12 eV per atom below measured enthalpies on average without the coupling, and 0.03 below with it.", "The hull is built from a list of measured and predicted phases of these elements, in the same method. Most of those were relaxed by a learned potential and then loosely by DFT, which in a few left the potential's cell as it was.", "In our tests the cohesive energies of 22 transition metals missed by 0.4 eV per atom on average, and a compound carries its elements' errors in proportion.", "Without spin–orbit coupling, which lowers free atoms of Tl, Pb, Bi and Po, the cohesive energy is too high.", "The states at the Fermi level are averaged over about 0.1 eV.", "A label such as Pd1 counts that element's sites, in the structure's order.", "The formation energy is relative to fcc Pd (ferromagnetic in r²SCAN, unlike the real metal; the moments lower that metal by about 10 meV per Pd atom), α-Ga and rhombohedral Bi.", "Our list of phases has no other structure of this formula, so none was compared."], "structure": {"cell": {"a": 17.346, "b": 4.269, "c": 6.867, "beta": 109.8}, "sites": [["Pd", "4i", 0.1372, 0, 0.307], ["Pd", "4i", 0.4827, 0, 0.775], ["Ga", "2a", 0, 0, 0], ["Bi", "2c", 0, 0, 0.5], ["Bi", "4i", 0.3127, 0, 0.4135], ["Bi", "4i", 0.3529, 0, 0.9613]], "relaxed_in": "r²SCAN", "before_relaxation": {"source": "a calculated one from the Alexandria database", "space_group": "C2/m", "cell": {"a": 17.319, "b": 4.315, "c": 6.935, "beta": 110.14}, "sites": [["Pd", "4i", 0.1382, 0, 0.3085], ["Pd", "4i", 0.483, 0, 0.7757], ["Ga", "2a", 0, 0, 0], ["Bi", "2c", 0, 0, 0.5], ["Bi", "4i", 0.315, 0, 0.4101], ["Bi", "4i", 0.3493, 0, 0.9548]]}}, "values": {"formation_energy_eV_per_atom": -0.242, "energy_above_hull_meV_per_atom": 80, "cohesive_energy_eV_per_atom": 3.31, "band_gap_eV": 0.0, "states_at_fermi_level_per_eV_per_atom": 0.39, "unenhanced_sommerfeld_coefficient_mJ_per_K2_per_mol_of_atoms": 0.92, "density_g_per_cm3": 10.69, "volume_Å3_per_atom": 23.92, "magnetic_order": "none", "formation_energy_with_spin_orbit_eV_per_atom": -0.209, "band_gap_with_spin_orbit_eV": 0.0, "states_at_fermi_level_with_spin_orbit_per_eV_per_atom": 0.36, "dimensions_of_bonding": 3, "is_polar": false, "nearest_neighbours_Å": {"Pd–Ga": 2.59, "Pd–Bi": 2.8}, "neighbours": {"Pd1": "1 Ga at 2.59 Å, 6 Bi at 2.80 to 3.09 Å and 2 Pd at 2.90 Å", "Pd2": "2 Ga at 2.59 Å, 5 Bi at 2.81 to 3.15 Å and 3 Pd (2 at 2.90 and 1 at 2.94 Å)", "Ga": "6 Pd at 2.59 Å and 6 Bi (4 at 3.27 and 2 at 3.43 Å)", "Bi1": "6 Pd (4 at 2.93 and 2 at 3.09 Å) and 2 Ga at 3.43 Å", "Bi2": "4 Pd (2 at 2.80, 1 at 2.88 and 1 at 3.15 Å) and 1 Bi at 3.40 Å", "Bi3": "4 Pd (1 at 2.81, 2 at 2.86 and 1 at 2.94 Å), 2 Ga at 3.27 Å and 1 Bi at 3.40 Å"}, "lowest_mixture_of_other_formulas": [{"formula": "PdBi2", "space_group": "Fm-3m", "share_of_atoms": 0.75, "formation_energy_eV_per_atom": -0.214, "structure_is_from": "Alexandria"}, {"formula": "Pd2Ga", "space_group": "Pnma", "share_of_atoms": 0.15, "formation_energy_eV_per_atom": -0.645, "structure_is_from": "the Materials Project"}, {"formula": "PdGa", "space_group": "P2_13", "share_of_atoms": 0.1, "formation_energy_eV_per_atom": -0.656, "structure_is_from": "the Materials Project"}], "energy_above_that_mixture_meV_per_atom": 80}, "notes_on_the_results": {"notes": ["The PdBi₂ in the mixture lies 18 meV per atom below a measured form, which is in space group C2/m (COD 9012855).", "No lower state came from starting with parallel spins."]}, "run_times": {"relaxation_and_ground_state": ["The learned potential PET-MAD, first guess at the structure, which DFT may not use (10 atoms): 9 s on 4 vCPUs (Intel Xeon).", "r²SCAN single point, 2 runs (10 atoms): 8 s (135 k-points, light settings) and 34 s (48 k-points, spin-polarised) on 4 vCPUs.", "r²SCAN single point, 3 runs (10 atoms): from 5 s (135 k-points, spin-polarised, light settings) to 8 s (405 k-points) on 16 vCPUs (AMD EPYC), summing to 18 s.", "r²SCAN relaxation (10 atoms, 200 k-points, 6 steps): 18 s on 16 vCPUs (AMD EPYC).", "r²SCAN single point with band energies (10 atoms, 200 k-points, bands at 282 k-points): 16 s on 16 vCPUs (AMD EPYC).", "r²SCAN single point with density of states (10 atoms, 135 k-points, 1,080-point k-mesh for the density of states): 10 s on 16 vCPUs (AMD EPYC).", "r²SCAN+SOC single point with density of states (10 atoms, 135 k-points, 1,080-point k-mesh for the density of states): 97 s on 16 vCPUs (Intel Xeon).", "Together these used 46 vCPU-minutes."]}}